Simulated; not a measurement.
{"formula": "CaAgScS3", "space_group": "P2_1/m", "property": "relaxed structure and formation energy", "method": {"name": "r²SCAN", "program": "dft", "known_error": "On compounds other than oxides and halides in our tests, it missed measured formation enthalpies by 0.06 eV per atom and volumes by 1.6% on average. Its competing phases and elements may have used any of our builds. Put on one zero, their energies agreed within 0.13 meV per atom in nine of ten, but about one magnetic run in fifty ended in another state."}, "notes": ["DFT took every step of the relaxation. No distortion of lower symmetry was looked for, except any that an order of spins or orbitals brings, so the crystal may be unstable against one.", "The hull is built from a list of measured and predicted phases of these elements, in the same method. Most of those were relaxed by a learned potential and then loosely by DFT, which in a few left the potential's cell as it was.", "In our tests the cohesive energies of 22 transition metals missed by 0.4 eV per atom on average, and a compound carries its elements' errors in proportion.", "A label such as S1 counts that element's sites, in the structure's order.", "Our list of phases has no other structure of this formula, so none was compared.", "r²SCAN puts Cu's and Ag's filled d levels too high, so such a compound's gap is typically 0.6 to 1.1 eV too narrow, and can close."], "caution": "Some of these results are doubtful; see the notes after them.", "values": {"formation_energy_eV_per_atom": -1.692, "energy_above_hull_meV_per_atom": 80, "cohesive_energy_eV_per_atom": 4.67, "band_gap_eV": 0.93, "gap_is_direct": false, "least_direct_gap_eV": 1.03, "density_g_per_cm3": 3.9, "volume_Å3_per_atom": 20.54, "magnetic_order": "none", "dimensions_of_bonding": 3, "is_polar": false, "nearest_neighbours_Å": {"Ag–S": 2.46, "Sc–S": 2.56, "Ca–S": 2.89}, "neighbours": {"Ag": "4 S (1 at 2.46, 2 at 2.51 and 1 at 2.96 Å), 2 Ag at 2.75 Å and 2 Sc at 3.06 Å", "Ca": "7 S at 2.89 to 3.08 Å", "Sc": "6 S at 2.56 to 2.81 Å and 2 Ag at 3.06 Å [ScS₆ octahedron, angles 83 to 101°]", "S1": "1 Ag at 2.46 Å, 2 Sc at 2.61 Å and 2 Ca at 3.02 Å", "S2": "3 Sc (1 at 2.56 and 2 at 2.64 Å) and 2 Ca at 2.89 Å", "S3": "3 Ag (2 at 2.51 and 1 at 2.96 Å, the nearest two 99° apart), 1 Sc at 2.81 Å and 3 Ca (2 at 2.95 and 1 at 3.08 Å)"}, "shortest_distances_of_other_pairs_Å": {"Ag–Ca": 3.26, "Ca–Sc": 3.68, "Ca–Ca": 3.82, "Sc–Sc": 3.82}, "lowest_mixture_of_other_formulas": [{"formula": "AgScS2", "space_group": "R3m", "share_of_atoms": 0.667, "formation_energy_eV_per_atom": -1.428, "structure_is_from": "the Materials Project"}, {"formula": "CaS", "space_group": "Fm-3m", "share_of_atoms": 0.333, "formation_energy_eV_per_atom": -2.461, "structure_is_from": "the Materials Project"}], "energy_above_that_mixture_meV_per_atom": 80}, "structure": {"cell": {"a": 7.275, "b": 3.821, "c": 9.247, "beta": 106.5}, "sites": [["Ag", "2e", 0.112, 0.25, 0.0909], ["Ca", "2e", 0.26, 0.25, 0.7899], ["Sc", "2e", 0.6886, 0.25, 0.6536], ["S", "2e", 0.0659, 0.25, 0.3445], ["S", "2e", 0.567, 0.25, 0.3654], ["S", "2e", 0.6905, 0.25, 0.9583]], "relaxed_in": "r²SCAN", "before_relaxation": {"source": "a calculated one from the Open Quantum Materials Database", "space_group": "P2_1/m", "cell": {"a": 7.486, "b": 3.838, "c": 8.889, "beta": 105.03}, "sites": [["Ag", "2e", 0.1094, 0.25, 0.0917], ["Ca", "2e", 0.2272, 0.25, 0.7638], ["Sc", "2e", 0.6809, 0.25, 0.6585], ["S", "2e", 0.0846, 0.25, 0.364], ["S", "2e", 0.5641, 0.25, 0.3581], ["S", "2e", 0.703, 0.25, 0.9707]]}}, "notes_on_the_results": {"notes": ["Through its 4 S, Ag shares edges with 2 Ag, 3 Ca and 2 Sc, and corners with 2 Ag (Ag–S–Ag 99°), 5 Ca and 1 Sc. Through its 7 S, Ca shares faces with 2 Ca and 1 Sc, edges with 3 Ag, 2 Ca and 1 Sc, and corners with 5 Ag and 8 Sc. Through its 6 S, Sc shares a face with 1 Ca, edges with 2 Ag, 1 Ca and 4 Sc, and corners with 1 Ag and 8 Ca.", "Started from a learned potential's guess instead, DFT relaxes the crystal into another form, which isn't clearly lower.", "The formation energy is relative to fcc Ag, fcc Ca, hcp Sc (ferromagnetic in r²SCAN, unlike the real metal; the moments lower that metal by about 40 meV per Sc atom) and orthorhombic S₈.", "No moments survive from a start with parallel spins.", "The band gap is indirect, from Γ to the zone-boundary point k = (0, 0, 0.5). The least direct gap lies at a point near k = (0.01, 0, 0.25). Here k is in the reciprocal axes of the conventional cell."]}, "run_times": {"relaxation_and_ground_state": ["The learned potential PET-MAD, first guess at the structure, which DFT may not use (12 atoms): 11 s on 4 vCPUs (AMD EPYC).", "r²SCAN single point, 7 runs (12 atoms): from 12 s (36 k-points, spin-polarised) to 22 s (192 k-points) on 4 vCPUs (AMD EPYC), summing to 2.1 min.", "r²SCAN relaxation, 2 runs (12 atoms, 80 k-points): 9 s (6 steps) and 11 s (5 steps) on 16 vCPUs (AMD EPYC).", "r²SCAN relaxation (12 atoms, 36 k-points, 7 steps): 21 s on 4 vCPUs (AMD EPYC).", "r²SCAN single point with band energies (12 atoms, 96 k-points, bands at 164 k-points): 9 s on 16 vCPUs (AMD EPYC).", "r²SCAN single point with band energies, 2 runs (12 atoms, 96 k-points, bands at 22 k-points): 17 to 19 s each on 4 vCPUs (AMD EPYC).", "Together these used 21 vCPU-minutes."]}}